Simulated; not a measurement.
{"formula": "Sc5TaIr6", "space_group": "Immm", "property": "plasma frequency and Fermi velocity", "method": {"name": "r²SCAN", "program": "The DFT code and BoltzTraP2 26.3.1", "known_error": "In our tests on 28 metals, its plasma frequencies missed the measured ones by 13% in the median and were mostly too high, most of all in the magnets Fe and FeSn, at 1.7 and 2.6 times the measured."}, "notes": ["BoltzTraP2 interpolated the bands from 3306 irreducible k-points. The sums over the Fermi surface are at 300 K, without spin–orbit coupling. The plasma frequency is Drude's, unscreened. All electrons are taken to have one mean free path λ, which isn't calculated. Correlations that make electrons heavier are left out."], "values": {"plasma_frequency_eV": 4.55, "rms_fermi_velocity_1e5_m_per_s": 6.48, "resistivity_times_mean_free_path_1e-16_ohm_m2": 16.1, "lowest_plasma_frequency_eV": 2.22, "highest_plasma_frequency_eV": 7.15, "resistivity_times_mean_free_path_along_best_axis_1e-16_ohm_m2": 6.85, "resistivity_times_mean_free_path_along_worst_axis_1e-16_ohm_m2": 54.9}, "structure": {"cell": {"a": 4.41, "b": 6.851, "c": 13.183}, "sites": [["Sc", "2a", 0, 0, 0], ["Sc", "4i", 0, 0, 0.3279], ["Sc", "4j", 0.5, 0, 0.1629], ["Ta", "2d", 0.5, 0, 0.5], ["Ir", "4h", 0, 0.2315, 0.5], ["Ir", "8l", 0, 0.2587, 0.1631]], "relaxed_in": "r²SCAN", "starting_structure": "a calculated one from the Alexandria database"}, "ground_state": {"method": "r²SCAN", "program": "dft", "energy_above_hull_meV_per_atom": 28, "magnetic_order": "none"}, "notes_on_the_results": {"notes": ["The plasma frequency is 7.15 eV along b, 2.49 along a and 2.22 along c, with a root mean square of 4.55. On their own k-mesh, these sums have 0.31 states per eV and atom at the Fermi level.", "The resistivity times λ is 6.85 × 10⁻¹⁶ Ω m² along b, 45.7 along a and 54.9 along c, with a harmonic mean of 16.1."]}, "run_times": {"this_property": ["r²SCAN single point with band energies, 13 runs (12 atoms, 243 k-points): from 12 s (bands at 77 k-points) to 37 s (bands at 827 k-points) on 16 vCPUs (AMD EPYC), summing to 5.1 min.", "BoltzTraP2, band interpolation and Boltzmann transport, 4 runs (12 atoms, 8 bands): from 7 s (77 irreducible k-points) to 12 s (1,178 irreducible k-points) on 4 vCPUs (Intel Xeon), summing to 35 s.", "BoltzTraP2, band interpolation and Boltzmann transport (12 atoms, 8 bands, 3,306 irreducible k-points): 38 s on 32 vCPUs (Intel Xeon).", "Together these used 1.7 vCPU-hours."]}}